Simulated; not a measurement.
{"formula": "CoGa(BO3)2", "space_group": "R-3", "property": "spin–orbit splittings at the band edges", "method": {"name": "r²SCAN with spin–orbit coupling", "program": "dft", "known_error": "In our tests on 11 semiconductors with no atom heavier than tellurium, r²SCAN's split-off energies were typically 5% under the measured ones (in Carrier and Wei, arXiv:cond-mat/0403409), while its gaps are usually too narrow, and its spin splittings have had only one test against measurement (Sakano et al., arXiv:1205.3005)."}, "notes": ["The bands, and so the gap, were made self-consistent with spin–orbit coupling, with no atom moved.", "The crystal has an inversion, which with time reversal keeps every level twofold, so no band's spins are split.", "Coordinates of k are in the reciprocal axes of the conventional cell.", "The remaining notes are on the crystal's structure and ground state.", "In a compound of low-spin Fe, Co or Ni without moments, the gap in r²SCAN+U can be too wide as well as too narrow."], "structure": {"cell": {"a": 4.515, "c": 13.955}, "sites": [["Co", "3a", 0, 0, 0], ["Ga", "3b", 0, 0, 0.5], ["B", "6c", 0, 0, 0.2535], ["O", "18f", 0.0064, 0.3076, 0.7482]], "relaxed_in": "r²SCAN+U (U = 2.3 eV on Co)", "starting_structure": "a calculated one from the Alexandria database"}, "values": {"r²SCAN_gap_without_the_coupling_eV": 2.16, "r²SCAN_gap_with_the_coupling_eV": 2.16, "valence_top_at": "near k = (0.47, −0.08, 0.64)", "conduction_bottom_at": "near k = (0.4, −0.29, 1.13)", "valence_spin_splitting_meV": 0, "valence_spin_splitting_coefficient_α_eV_Å": 0, "conduction_spin_splitting_meV": 0, "conduction_spin_splitting_coefficient_α_eV_Å": 0}, "ground_state": {"method": "r²SCAN+U", "program": "dft", "energy_above_hull_meV_per_atom": 29, "magnetic_order": "none"}, "notes_on_the_results": {"notes": ["Without the coupling, neither edge is a threefold level that lies clear of the other bands, so no split-off energy is given.", "The remaining notes are on the crystal's structure and ground state.", "The crystal's relaxation began in space group P-1 with 10 atoms in the primitive cell, and ended within 0.03 Å of the higher symmetry of space group R-3."]}, "run_times": {"this_property": ["r²SCAN single point (10 atoms, 5×5×5 k-mesh): 10 s on 4 vCPUs (AMD EPYC).", "r²SCAN single point (10 atoms, 448 k-points): 9 s on 16 vCPUs (AMD EPYC).", "r²SCAN single point with band energies (10 atoms, 5×5×5 k-mesh, bands at 374 k-points): 7 s on 16 vCPUs (AMD EPYC).", "r²SCAN single point with band energies, 2 runs (10 atoms, 5×5×5 k-mesh): 10 s (bands at 60 k-points) and 15 s (bands at 124 k-points) on 4 vCPUs (AMD EPYC).", "r²SCAN+SOC single point with band energies (10 atoms, 5×5×5 k-mesh, with a search for the band edges over many further k-points): 8 s on 16 vCPUs (AMD EPYC).", "Together these used 8.7 vCPU-minutes."]}}